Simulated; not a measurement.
{"formula": "Nb9PdAs7", "space_group": "P-6", "property": "electric field gradients and quadrupole couplings", "method": {"name": "r²SCAN", "program": "dft", "known_error": "In our tests on 74 crystals, 83 quadrupole couplings of various elements lay typically 10% from the measured ones, and within 25% four times in five, though small ones can be far off."}, "notes": ["The gradients are for atoms at rest. Vzz is the tensor's principal value of largest size. A coupling is the size of eQVzz/h, for the isotope's tabulated quadrupole moment Q (Stone, IAEA, INDC(NDS)-0833, 2021). A site's number counts its element's sites in the structure's order."], "caution": "Some of these results are doubtful; see the notes after them.", "structure": {"cell": {"a": 16.726, "c": 3.569}, "sites": [["Nb", "3j", 0.018, 0.4681, 0], ["Nb", "3j", 0.2064, 0.6707, 0], ["Nb", "3j", 0.3624, 0.34, 0], ["Nb", "3j", 0.4056, 0.1601, 0], ["Nb", "3j", 0.5782, 0.3786, 0], ["Nb", "3k", 0.0084, 0.3124, 0.5], ["Nb", "3k", 0.046, 0.1335, 0.5], ["Nb", "3k", 0.1312, 0.7787, 0.5], ["Nb", "3k", 0.2612, 0.1716, 0.5], ["Pd", "3k", 0.18, 0.5181, 0.5], ["As", "1a", 0, 0, 0], ["As", "1d", "1/3", "2/3", 0.5], ["As", "1f", "2/3", "1/3", 0.5], ["As", "3j", 0.0433, 0.8232, 0], ["As", "3j", 0.1396, 0.4005, 0], ["As", "3j", 0.2188, 0.0396, 0], ["As", "3k", 0.0706, 0.5986, 0.5], ["As", "3k", 0.4471, 0.2918, 0.5], ["As", "3k", 0.4902, 0.1122, 0.5]], "relaxed_in": "r²SCAN", "starting_structure": "a measured one from the Crystallography Open Database"}, "values": {"sites": {"Nb1": {"Vzz_1e21_V_per_m2": -4.78, "asymmetry": 0.17, "isotope": "93Nb", "quadrupole_coupling_size_MHz": 37.0, "highest_NQR_line_MHz": 6.15}, "Nb2": {"Vzz_1e21_V_per_m2": 5.02, "asymmetry": 0.15, "isotope": "93Nb", "quadrupole_coupling_size_MHz": 38.8, "highest_NQR_line_MHz": 6.46}, "Nb3": {"Vzz_1e21_V_per_m2": -4.57, "asymmetry": 0.81, "isotope": "93Nb", "quadrupole_coupling_size_MHz": 35.3, "highest_NQR_line_MHz": 5.56}, "Nb4": {"Vzz_1e21_V_per_m2": -2.52, "asymmetry": 0.78, "isotope": "93Nb", "quadrupole_coupling_size_MHz": 19.5, "highest_NQR_line_MHz": 3.08}, "Nb5": {"Vzz_1e21_V_per_m2": 3.07, "asymmetry": 0.41, "isotope": "93Nb", "quadrupole_coupling_size_MHz": 23.8, "highest_NQR_line_MHz": 3.91}, "Nb6": {"Vzz_1e21_V_per_m2": -4.39, "asymmetry": 0.7, "isotope": "93Nb", "quadrupole_coupling_size_MHz": 34.0, "highest_NQR_line_MHz": 5.43}, "Nb7": {"Vzz_1e21_V_per_m2": 2.97, "asymmetry": 0.5, "isotope": "93Nb", "quadrupole_coupling_size_MHz": 23.0, "highest_NQR_line_MHz": 3.76}, "Nb8": {"Vzz_1e21_V_per_m2": -5.19, "asymmetry": 0.33, "isotope": "93Nb", "quadrupole_coupling_size_MHz": 40.1, "highest_NQR_line_MHz": 6.63}, "Nb9": {"Vzz_1e21_V_per_m2": -2.66, "asymmetry": 0.68, "isotope": "93Nb", "quadrupole_coupling_size_MHz": 20.6, "highest_NQR_line_MHz": 3.3}, "Pd": {"Vzz_1e21_V_per_m2": null}, "As1": {"Vzz_1e21_V_per_m2": -3.27, "asymmetry": 0.0, "Vzz_axis": "along c", "isotope": "75As", "quadrupole_coupling_size_MHz": 24.6, "highest_NQR_line_MHz": 12.3}, "As2": {"Vzz_1e21_V_per_m2": -7.01, "asymmetry": 0.0, "Vzz_axis": "along c", "isotope": "75As", "quadrupole_coupling_size_MHz": 52.7, "highest_NQR_line_MHz": 26.4}, "As3": {"Vzz_1e21_V_per_m2": -3.72, "asymmetry": 0.0, "Vzz_axis": "along c", "isotope": "75As", "quadrupole_coupling_size_MHz": 28.0, "highest_NQR_line_MHz": 14.0}, "As4": {"Vzz_1e21_V_per_m2": -2.72, "asymmetry": 0.7, "Vzz_axis": "along c", "isotope": "75As", "quadrupole_coupling_size_MHz": 20.4, "highest_NQR_line_MHz": 11.0}, "As5": {"Vzz_1e21_V_per_m2": 5.63, "asymmetry": 0.01, "Vzz_axis": "at right angles to c", "isotope": "75As", "quadrupole_coupling_size_MHz": 42.3, "highest_NQR_line_MHz": 21.2}, "As6": {"Vzz_1e21_V_per_m2": -2.94, "asymmetry": 0.61, "Vzz_axis": "along c", "isotope": "75As", "quadrupole_coupling_size_MHz": 22.1, "highest_NQR_line_MHz": 11.7}, "As7": {"Vzz_1e21_V_per_m2": 5.11, "asymmetry": 0.06, "Vzz_axis": "at right angles to c (towards a neighbouring Pd)", "isotope": "75As", "quadrupole_coupling_size_MHz": 38.4, "highest_NQR_line_MHz": 19.2}, "As8": {"Vzz_1e21_V_per_m2": -2.5, "asymmetry": 0.86, "Vzz_axis": "along c", "isotope": "75As", "quadrupole_coupling_size_MHz": 18.8, "highest_NQR_line_MHz": 10.5}, "As9": {"Vzz_1e21_V_per_m2": 3.15, "asymmetry": 0.81, "Vzz_axis": "at right angles to c (towards a neighbouring Nb)", "isotope": "75As", "quadrupole_coupling_size_MHz": 23.7, "highest_NQR_line_MHz": 13.1}}}, "ground_state": {"method": "r²SCAN", "program": "dft", "energy_above_hull_meV_per_atom": 36, "magnetic_order": "none"}, "notes_on_the_results": {"notes": ["In 10²¹ V/m², Vzz comes out as +4.38 (asymmetry 0.35) at Pd. That isn't given as a value, since it's what is left of large parts that cancel, on which our codes have disagreed.", "By Löwdin's projections, As2's p orbital along the axis of Vzz holds 1.28 electrons, and the two across it 1.21 each on average; As5's p orbital along the axis of Vzz holds 1.18 electrons, and the two across it 1.23 each on average; As7's p orbital along the axis of Vzz holds 1.19 electrons, and the two across it 1.22 each on average. These counts move charge from anions to cations, so they compare only between sites with like neighbours, and to about 0.03 electron. In our tests an imbalance of under 0.2 electron followed the gradient poorly.", "At Nb1, Nb2, Nb3, Nb4, Nb5, Nb6, Nb7, Nb8 and Nb9, a coarser mesh of k-points may change the gradient by up to a quarter, or by 0.04 × 10²¹ V/m² where it is small.", "Where the asymmetry is near 1, Vzz's sign and axis say little."]}, "run_times": {"this_property": ["r²SCAN single point with electric field gradients, 2 runs (51 atoms): 2.1 min (135 k-points) and 2.4 min (108 k-points) on 16 vCPUs (AMD EPYC).", "r²SCAN single point (51 atoms, 126 k-points): 2.8 min on 16 vCPUs (AMD EPYC).", "Together these used 2.0 vCPU-hours."]}}